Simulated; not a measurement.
{"formula": "Sr2FeAsO6", "space_group": "Fm-3m", "property": "relaxed structure and formation energy", "method": {"name": "r²SCAN+U (U = 2.5 eV on Fe)", "program": "dft", "known_error": "On oxides and halides with a U in our tests, it missed measured formation enthalpies by 0.03 eV per atom and volumes by 1% on average. Its competing phases and elements may have used any of our builds. Put on one zero, their energies agreed within 0.13 meV per atom in nine of ten, but about one magnetic run in fifty ended in another state."}, "notes": ["A learned potential took the relaxation's first steps, and DFT finished it. No distortion of lower symmetry was looked for, except any that an order of spins or orbitals brings, so the crystal may be unstable against one.", "The hull is built from a list of measured and predicted phases of these elements, in the same method. Most of those were relaxed by a learned potential and then loosely by DFT, which in a few left the potential's cell as it was.", "The energies of the metals with a U, and of O₂, F₂ and Cl₂, each have a shift that is fitted to measured formation enthalpies.", "The formation energy is relative to fcc Sr (ferromagnetic in r²SCAN, unlike the real metal; the moments lower that metal by about 8 meV per Sr atom), Fe's fitted energy, black As (not its usual form) and O₂'s fitted energy.", "Our list of phases has no other structure of this formula, so none was compared.", "Its gap is called direct or indirect in the zone of the magnetic cell, which is twice as large as the crystal's primitive cell and folds its bands.", "In our tests on oxides, the gap in r²SCAN with a U missed measured ones by 0.5 eV on average, and was about as often too wide as too narrow.", "r²SCAN+U can choose the wrong magnetic order, or give one to a crystal that really has none."], "structure": {"cell": {"a": 7.697}, "sites": [["Sr", "8c", 0.25, 0.25, 0.25], ["Fe", "4a", 0, 0, 0], ["As", "4b", 0.5, 0.5, 0.5], ["O", "24e", 0.2608, 0, 0]], "relaxed_in": "r²SCAN+U (U = 2.5 eV on Fe)", "before_relaxation": {"source": "a calculated one from the Alexandria database", "space_group": "I4/m", "cell": {"a": 5.501, "c": 7.819}, "sites": [["Sr", "4d", 0, 0.5, 0.25], ["Fe", "2a", 0, 0, 0], ["As", "2b", 0, 0, 0.5], ["O", "4e", 0, 0, 0.2604], ["O", "8h", 0.2411, 0.2796, 0]]}}, "values": {"formation_energy_eV_per_atom": -2.381, "energy_above_hull_meV_per_atom": 72, "band_gap_eV": 2.18, "gap_is_direct": true, "least_direct_gap_eV": 2.18, "density_g_per_cm3": 5.86, "volume_Å3_per_atom": 11.4, "magnetic_order": "antiferromagnetic", "kind_of_order_is_decided_in_this_method": true, "net_moment_μB_per_formula_unit": 0.0, "dimensions_of_bonding": 3, "is_polar": false, "nearest_neighbours_Å": {"As–O": 1.84, "Fe–O": 2.01, "Sr–O": 2.72}, "neighbours": {"Sr": "12 O at 2.72 Å [SrO₁₂ cuboctahedron]", "Fe": "6 O at 2.01 Å [FeO₆ octahedron]", "As": "6 O at 1.84 Å [AsO₆ octahedron]", "O": "1 As at 1.84 Å, 1 Fe at 2.01 Å (As–O–Fe 180°) and 4 Sr at 2.72 Å"}, "shortest_distances_of_other_pairs_Å": {"Sr–Fe": 3.33, "Sr–Sr": 3.85}, "lowest_mixture_of_other_formulas": [{"formula": "Sr3(AsO4)2", "space_group": "R-3m", "share_of_atoms": 0.65, "formation_energy_eV_per_atom": -2.61, "structure_is_from": "the Materials Project"}, {"formula": "Sr2Fe2O5", "space_group": "Ima2", "share_of_atoms": 0.225, "formation_energy_eV_per_atom": -2.415}, {"formula": "Fe2O3", "space_group": "R-3c", "share_of_atoms": 0.125, "formation_energy_eV_per_atom": -1.703, "structure_is_from": "the Materials Project"}], "energy_above_that_mixture_meV_per_atom": 72}, "notes_on_the_results": {"notes": ["The crystal's relaxation began in space group I4/m with 10 atoms in the primitive cell, and ended within 0.03 Å of the higher symmetry of space group Fm-3m.", "Through its 12 O, Sr shares faces with 6 Sr, 4 Fe and 4 As, and corners with 12 Sr. Through its 6 O, Fe shares faces with 8 Sr, and corners with 6 As. Through its 6 O, As shares faces with 8 Sr, and corners with 6 Fe.", "Occupations of the d shells' natural orbitals, out of 1 for each spin, with U = 2.5 eV on Fe: Fe, majority 1.00 × 3, 0.98 × 2 and minority 0.22 × 2, 0.13 × 3."]}, "run_times": {"relaxation_and_ground_state": ["The learned potential PET-OMat, first guess at the structure, which DFT may not use (10 atoms): 12 s on 4 vCPUs (AMD EPYC).", "r²SCAN+U single point, 7 runs: from 10 s (10 atoms, 75 k-points, spin-polarised) to 25 s (20 atoms, 32 k-points, spin-polarised, light settings) on 4 vCPUs (AMD EPYC), summing to 94 s.", "r²SCAN+U relaxation (10 atoms, 75 k-points, spin-polarised, 9 steps): 24 s on 4 vCPUs (AMD EPYC).", "r²SCAN+U relaxation, 3 runs (spin-polarised): from 9 s (10 atoms, 7×7×7 k-mesh, 2 steps) to 18 s (20 atoms, 200 k-points, 2 steps) on 16 vCPUs (AMD EPYC), summing to 40 s.", "r²SCAN+U single point with band energies, 2 runs (20 atoms, 200 k-points, spin-polarised): 11 s (bands at 6 k-points) and 19 s (bands at 46 k-points) on 16 vCPUs (AMD EPYC).", "Together these used 27 vCPU-minutes."]}}